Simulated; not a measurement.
{"property": "formation energy and charge levels of a defect in a 2D semiconductor or insulator", "host": "monolayer SnSe₂ (1T)", "formula": "SnSe2", "defect": "F on a site of Se", "symbol": "F_Se", "series": ["Atoms on a site of Se, in monolayer SnSe₂, with what is put in changing", "Monolayers with F on the site of an anion, with the host changing"], "method": "Plane-wave PAW DFT in our DFT code, on a free-standing monolayer that repeats only in its plane, with no symmetry and no vibrations. r²SCAN+rVV10 made 71 rough relaxations in a cell of 36 sites at one k-point, from different sites, remade bonds, random moves and net spins, and from the lowest neutral shapes among 120 relaxations in the learned potential PET-MAD and in another. r²SCAN+rVV10 relaxed the lowest few at each charge in the main cell of 108 sites at Γ, and HSE06, which has no dispersion here, relaxed the lowest few of those, and each charge's shape at the next. r²SCAN+rVV10 also tried HSE06's lowest. rev-vdW-DF2 relaxed only r²SCAN+rVV10's lowest, or failing that HSE06's. Each of these three functionals has its own lattice, which is held. Forces were brought under 0.025 eV/Å. The charges from −2 to +2 were tried. The screened hybrid is a single point on HSE06's structure. It is r²SCAN with a share of exact exchange that follows the sheet's calculated screening, from 10% at short range to 100% at long range. Spin–orbit coupling is only in the values that name it, which are single points with any moment along the normal. Each listed charge's lowest state in the main cell was tested by our DFT code's search for lower electronic states. A charged cell is corrected to a lone defect by our own form of the dielectric-slab correction (after Komsa and others, Phys. Rev. X 4, 031044), with r²SCAN+rVV10's static polarisabilities and the far atoms' potentials.", "lab_check_and_known_error": "This kind missed its lab check for levels, sites and ionisation energies, and passed it for the type of doping. The levels were measured by tunnelling in Mo and W dichalcogenides on substrates, while these sheets are free, and are themselves uncertain by 0.1 to 0.35 eV. With spin–orbit shifts added, HSE06's one-electron levels missed 21 measured depths by 0.30 eV on average (14% of the gap, against a mark of 10%), mostly by being shallower, and ordered 87% of clearly different pairs rightly. Its charge transition levels missed 12 by 0.29 eV (15%), the screened hybrid's by 0.27 (14%), and both ordered only 55% rightly. HSE06 had the measured type of doping in 24 of 26 cases, and the site, shape or spin in 10 of 14, some of them measured on thicker crystals, and two hosts' ionisation energies missed by 3% on average. Before doubtful measurements were set aside those were 25 of 29, 10 of 15 and, for three hosts, 6%. No formation energy was checked against a measurement. In r²SCAN+rVV10, and mostly in Mo and W dichalcogenides, a cell about twice as large moved formation energies and levels by 0.02 eV on average (under 1% of the mean energy or gap), though a shallow carrier's can move by 0.2. In that functional VASP repeated 49 formation energies to 0.02 eV on average (0.7% of their mean size), and 99 levels to under 0.01 eV (0.3% of the gap). In 59 cases from across this kind, a search with three times the starts found an HSE06 state that was over 0.1 eV lower (4% of a typical gap) at 10 of 195 charges, by up to 0.85 eV, though at none in a Mo or W dichalcogenide.", "definitions": "A defect counts as named while its guests stay near their sites and no other atom leaves its own by most of a bond. Other defects of the same atoms, such as swaps, weren't searched in full. Charge transition levels are thermodynamic, between the lowest shapes and spins found at each charge, and include the weakly screened energy of charging a sheet in vacuum. Of the band gaps, only the screened hybrid's and G₀W₀'s have that energy too, so a level just beyond another method's edge (a negative depth) can be inside a free sheet's gap. The screened hybrid's depths can be a few tenths of an eV too large, as its gap is mostly wider than G₀W₀'s and lacks spin–orbit coupling. A substrate or a dielectric would narrow the gap, and make donors and acceptors shallower. A carrier spreads over the cell if its mean weight on the outer half of the atoms is over 60% of that on all. A charge that is only such a carrier isn't counted, and a method that doesn't hold a charge has no value for its levels. A defect that is positive at mid-gap acts as a donor, and one that is negative as an acceptor, while a neutral one may still be a deep trap. There two charges are given where a level lies within 0.1 eV, and a neutral defect's spread carrier counts as given up. The screening length is 2π times the in-plane polarisability. One-electron levels are Kohn–Sham eigenvalues above that method's valence band, aligned by the far atoms with no charge correction. They're among the ten bands on either side of the last filled one, less those that spread over the cell. Without spin or spin–orbit coupling each holds two electrons. HSE06's solid reservoirs have r²SCAN+rVV10's cells, which are scaled to its own minimum unless they hold layers, chains or molecules. In a limit that is rich in one of the host's elements, the monolayer sets the other's, and no further compound is considered. A method in which the monolayer is unstable against its elements has no such limits. Heights count from the bent sheet, and nearest atoms are in Å from the defect's middle, with z along the normal. Moments are Hirshfeld's. A small v is a vacancy.", "notes": ["At the charge +2, r²SCAN+rVV10 didn't hold a further hole at the defect.", "At the charge -2, r²SCAN+rVV10 didn't hold a further electron at the defect."], "host_values": {"lattice_constants_Å": {"HSE06": [3.823], "r²SCAN+rVV10": [3.815], "rev-vdW-DF2": [3.848]}, "bonds_in_HSE06_Å": {"Sn–Se": [2.7]}, "band_gap_eV": {"HSE06": 1.52, "screened hybrid": 2.36, "r²SCAN+rVV10": 1.1, "rev-vdW-DF2": 0.71, "r²SCAN+rVV10 with spin–orbit coupling": 1.08, "G₀W₀ from r²SCAN, on HSE06's structure": 2.19}, "valence_band_from_the_vacuum_eV": {"HSE06": -6.58, "screened hybrid": -7.05, "r²SCAN+rVV10": -6.34, "rev-vdW-DF2": -6.17, "r²SCAN+rVV10 with spin–orbit coupling": -6.29}, "static_screening_length_in_r²SCAN+rVV10_Å": 57.8, "carriers_trapped_by_the_perfect_sheet": {"about": "In the same cells and methods, the sheet with no defect was searched for a pair of holes or of electrons that traps itself, from joined atoms and broken bonds, and in HSE06 for a single carrier, from a few distortions. A positive depth means that they are lower trapped than in the band, and a negative one that the state is metastable. No barrier to trapping was calculated, and none of this was checked against a measurement.", "states": [{"carriers": "two holes", "structure_in_HSE06": "Of the host's atoms, these have drawn together: Se–Se from 3.82 to 2.39 Å. Of the host's atoms, these have drawn apart: Se–Sn from 2.70 to 3.85 Å (×2). The sheet bends by 0.2 Å across the cell.", "transition": "(+2/0)", "above_the_valence_band_eV": {"HSE06": -0.08, "screened hybrid": 0.24, "r²SCAN+rVV10": -0.44}}]}, "formation_energy_eV_per_formula_unit": {"HSE06": -1.22, "r²SCAN+rVV10": -1.11, "rev-vdW-DF2": -0.81}}, "formation_energy_when_neutral_eV": {"caution": "Some of these results are doubtful; see the notes after them.", "from F₂ gas and solid Se (P3_121)": {"HSE06": -2.17, "r²SCAN+rVV10": -2.47, "rev-vdW-DF2": -2.66}, "on the two limits": "They are lower bounds, since a guest's own compounds with the host's elements may form first, which can raise them by several eV.", "Sn-rich, with F from F₂ gas": {"HSE06": -2.77, "r²SCAN+rVV10": -3.03, "rev-vdW-DF2": -3.07}, "Se-rich, with F from F₂ gas": {"HSE06": -2.17, "r²SCAN+rVV10": -2.47, "rev-vdW-DF2": -2.66}, "notes_on_the_results": {"caution": ["A carrier spreads over the cell, so this value depends on the cell's size. In r²SCAN+rVV10 it moves by +0.21 eV from Γ to the zone's boundary."]}}, "charge_with_the_Fermi_level_at_mid_gap": {"HSE06": "+1", "screened hybrid": "+1", "r²SCAN+rVV10": "+1", "rev-vdW-DF2": "+1"}, "charges_stable_within_the_gap": {"HSE06": [1, 0], "screened hybrid": [1, 0, -1]}, "charge_transition_levels": [{"transition": "(+1/0)", "caution": "Some of these results are doubtful; see the notes after them.", "from_the_vacuum_eV": {"HSE06": -5.43, "screened hybrid": -5.44, "r²SCAN+rVV10": -5.57, "rev-vdW-DF2": -5.79, "r²SCAN+rVV10 with spin–orbit coupling": -5.56}, "above_the_valence_band_eV": {"HSE06": 1.15, "screened hybrid": 1.61, "r²SCAN+rVV10": 0.76, "rev-vdW-DF2": 0.39, "r²SCAN+rVV10 with spin–orbit coupling": 0.74}, "below_the_conduction_band_eV": {"HSE06": 0.37, "screened hybrid": 0.76, "r²SCAN+rVV10": 0.34, "rev-vdW-DF2": 0.33, "r²SCAN+rVV10 with spin–orbit coupling": 0.34}, "notes_on_the_results": {"caution": ["A carrier spreads over the cell, so this is a shallow, band-like level whose depth is mostly set by the cell's size, above all in the screened hybrid. In r²SCAN+rVV10 it moves by +0.18 eV from Γ to the zone's boundary."]}}, {"transition": "(0/-1)", "caution": "Some of these results are doubtful; see the notes after them.", "from_the_vacuum_eV": {"HSE06": -4.82, "screened hybrid": -4.88}, "above_the_valence_band_eV": {"HSE06": 1.76, "screened hybrid": 2.16}, "below_the_conduction_band_eV": {"HSE06": -0.23, "screened hybrid": 0.2}, "notes_on_the_results": {"caution": ["A carrier spreads over the cell at one of the two charges, so this value depends on the cell's size."]}}], "agreement_of_the_methods": "HSE06, r²SCAN+rVV10 and rev-vdW-DF2 agree on the sign of the formation energy from the elements, and span 0.49 eV, or 18% of the largest. HSE06, screened hybrid, r²SCAN+rVV10 and rev-vdW-DF2 agree on its charge at mid-gap. From the vacuum, the 4 functionals' (+1/0) levels span 0.36 eV, or 24% of HSE06's gap. From the vacuum, the 2 functionals' (0/-1) levels span 0.06 eV, or 4% of HSE06's gap.", "states": [{"charge": 1, "method": "HSE06", "net_spin_μB": 0, "structure": "One F lies 0.69 Å inwards and 0.38 Å sideways from a site of Se, with 2 Sn at 2.24 and 2.26 Å. From it, that site's other neighbours are 1 Sn at 3.01 Å.", "Bader_charges_e": ["F -0.81"], "one_electron_levels_in_the_gap_eV": {"HSE06": [], "r²SCAN+rVV10 with spin–orbit coupling": []}, "charge_correction_eV": 0.54, "nearest_atoms": ["F 0.00 0.00 0.74", "Sn -0.25 -2.02 -0.20", "Sn 1.64 1.25 -0.21", "Sn -2.42 1.41 -0.38", "Se 1.65 -0.94 -1.73", "Se -2.19 -0.89 -1.67", "Se -0.32 2.36 -1.67", "Se 1.57 -3.04 1.45", "Se 3.43 0.18 1.45", "Se 1.52 3.36 1.45", "Se -2.14 -2.98 1.46", "Se -2.24 3.40 1.40", "Se -4.05 0.25 1.40", "Sn 3.55 -2.04 -0.09"]}, {"charge": 0, "method": "HSE06", "net_spin_μB": 1, "structure": "One F lies 0.69 Å inwards and 0.37 Å sideways from a site of Se, with 2 Sn at 2.25 Å. From it, that site's other neighbours are 1 Sn at 3.00 Å.", "Bader_charges_e": ["F -0.81"], "electrons_spread_over_the_cell": 1, "one_electron_levels_in_the_gap_eV": {"HSE06": [], "r²SCAN+rVV10 with spin–orbit coupling": []}, "nearest_atoms": ["F 0.00 0.00 0.74", "Sn -1.63 1.23 -0.20", "Sn 0.26 -2.03 -0.20", "Sn 2.42 1.39 -0.37", "Se -1.63 -0.94 -1.74", "Se 0.32 2.33 -1.68", "Se 2.18 -0.89 -1.68", "Se -1.56 -3.06 1.45", "Se -3.43 0.18 1.45", "Se -1.53 3.34 1.46", "Se 2.13 -3.00 1.46", "Se 2.25 3.38 1.41", "Se 4.06 0.26 1.40", "Sn -3.54 -2.05 -0.10"]}, {"charge": -1, "method": "HSE06", "net_spin_μB": 0, "structure": "One F lies 0.71 Å inwards and 0.56 Å sideways from a site of Se, with 2 Sn at 2.25 Å. From it, that site's other neighbours are 1 Sn at 2.86 Å. The sheet bends by 0.2 Å across the cell.", "Bader_charges_e": ["F -0.82"], "one_electron_levels_in_the_gap_eV": {"HSE06": ["1.03: filled, 67% on Se, 31% on Sn"]}, "charge_correction_eV": 0.53, "nearest_atoms": ["F 0.00 0.00 0.75", "Sn 0.43 -1.95 -0.27", "Sn -1.47 1.35 -0.28", "Sn 2.42 1.40 0.14", "Se -1.48 -0.86 -1.82", "Se -3.27 0.25 1.36", "Se -1.42 -2.96 1.37", "Se 0.42 2.52 -1.64", "Se 2.39 -0.90 -1.63", "Se -1.42 3.43 1.48", "Se 2.26 -2.95 1.48", "Sn -3.37 -1.95 -0.20", "Se 4.51 0.16 1.69", "Se 2.40 3.83 1.69"]}], "lowest_neutral_shapes_of_the_search": [{"method": "r²SCAN+rVV10, roughly, in the small cell", "above_the_lowest_eV": 0.0, "net_spin_μB": 1, "structure": "One F lies 0.71 Å inwards and 0.51 Å sideways from a site of Se, with 2 Sn at 2.24 Å. From it, that site's other neighbours are 1 Sn at 2.91 Å."}, {"method": "r²SCAN+rVV10, roughly, in the small cell", "above_the_lowest_eV": 0.14, "net_spin_μB": 1, "structure": "One F lies 0.71 Å inwards and 0.30 Å sideways from a site of Se, with 2 Sn at 2.25 and 2.30 Å. From it, that site's other neighbours are 1 Sn at 2.89 Å."}], "run_times": ["r²SCAN+rVV10 single point in our DFT code (36 atoms): 18 s on 4 vCPUs (AMD EPYC).", "r²SCAN+rVV10 rough relaxations of the search, up to eight in turn, in our DFT code, 16 runs (36 atoms): 68 to 3,624 s each on 4 vCPUs (AMD EPYC, Intel Xeon).", "relaxations with a learned potential, and not DFT (36 atoms): 11 s on one shared H100.", "relaxations with the learned potential PET-MAD, and not DFT (36 atoms): 117 s on 16 vCPUs (AMD EPYC).", "r²SCAN+rVV10 single point in our DFT code, 4 runs (108 atoms): 54 to 115 s each on 16 vCPUs (AMD EPYC).", "r²SCAN+rVV10 relaxation in our DFT code, 9 runs (108 atoms): 132 to 745 s each on 16 vCPUs (AMD EPYC, Intel Xeon).", "HSE06 single point in our DFT code (108 atoms): 17 s on one H200.", "HSE06 relaxation in our DFT code, 2 runs (108 atoms): 15 to 44 s each on one H200.", "HSE06 relaxation in our DFT code, 3 runs (108 atoms): 18 to 63 s each on one H100.", "HSE06 search for a lower electronic state in our DFT code, 2 runs (108 atoms): 44 to 55 s each on one H200.", "r²SCAN+rVV10 search for a lower electronic state in our DFT code, 2 runs (108 atoms): 333 to 452 s each on 16 vCPUs (Intel Xeon).", "screened hybrid single point in our DFT code (108 atoms): 58 s on one H200.", "screened hybrid single point with a search for a lower electronic state in our DFT code, 2 runs (108 atoms): 62 to 145 s each on one H200.", "rev-vdW-DF2 single point in our DFT code (108 atoms): 41 s on 16 vCPUs (AMD EPYC).", "rev-vdW-DF2 relaxation with a search for a lower electronic state in our DFT code, 3 runs (108 atoms): 96 to 286 s each on 16 vCPUs (AMD EPYC).", "r²SCAN+rVV10 spin–orbit single point in our DFT code (108 atoms): 20 s on one H200.", "r²SCAN+rVV10 spin–orbit single point with a search for a lower electronic state in our DFT code (108 atoms): 17 s on one H200.", "r²SCAN+rVV10 spin–orbit single point with a search for a lower electronic state in our DFT code (108 atoms): 45 s on one H100.", "HSE06 search for a lower electronic state in our DFT code (108 atoms): 61 s on one H100.", "screened hybrid single point with a search for a lower electronic state in our DFT code (108 atoms): 77 s on one H100."]}